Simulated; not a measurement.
{"material": "amorphous SiO₂ on 4H-SiC", "family": "amorphous insulators on GaN and silicon carbide", "design": {"channel": "4H-SiC", "host": "Si", "guest": null, "share": 0.5, "nitrogen": 0}, "what": "one cell of amorphous SiO₂", "formula": "O78Si39", "method": "Quenched from the melt with the learned potential PET-MAD, which also gave the vibrations, and relaxed with its cell in r²SCAN (our DFT code). The gap with vibrations is from one snapshot, so its difference from the gap at rest is noisy. A gap is at Γ. It passes over one filled level for every 20 anions, and up to as many empty ones that are spread over fewer than ten atoms. The optical permittivity is from r²SCAN in VASP.", "check_against_measurements": {"summary": "Barriers for holes were compared with 18 photoemission values from three groups, mostly of simple oxides on GaN. A change of insulator within one group's values was 0.63 eV off, against 1.03 eV for predicting no change, but among the metal oxides alone it was hardly better than predicting no change. Barriers for electrons failed the same check (1.6 eV off, no better than no change), and oxynitrides, the interface's own dipole and the other properties are unchecked.", "properties": {"barrier for holes": {"bar": "missed, with an error in a change of 0.63 eV, where 0.5 was allowed and predicting no change gives 1.03", "least_change_taken_as_resolved": "0.65 eV"}}, "failed": {"barrier for electrons": "an error in a change of 1.63 eV, against a bar of 0.50 and 1.60 for predicting no change"}}, "caveats": ["The hybrid's gaps of these glasses can miss those of real films by about 2 eV either way. Silica's is 9.9 eV against a measured 8.9 (Afanas'ev and Stesmans, 2000), and MgO's barriers on GaN are 2.3 eV for holes and 0.1 for electrons, against a measured 1.2 and 2.8 (Supardan and colleagues, 2019)."], "caution": "Some of these results are doubtful; see the notes after them.", "quench_ps": 13.8, "partly_crystallised": false, "density_g_cm3": 2.443, "optical_permittivity_zz": 2.258, "gap_ev": {"r2scan": 6.164, "hse06": 7.326, "dielectric_dependent_pbe0": 10.128, "dielectric_dependent_pbe0_with_vibrations": 9.759}, "cations": {"Si": {"anions_around": 4.026, "median_bond_angstrom": 1.62}}, "largest_force_left_ev_angstrom": 0.035, "structure_from_learned_potential": {"lattice_angstrom": [[11.673, 0.0, 0.0], [0.0, 11.673, 0.0], [0.0, 0.0, 11.673]], "sites_fractional": [["O", 0.3399, 0.2793, 0.946], ["O", 0.9507, 0.4299, 0.0939], ["O", 0.6029, 0.6421, 0.6687], ["O", 0.2047, 0.6124, 0.2177], ["Si", 0.2486, 0.276, 0.4443], ["O", 0.4618, 0.5567, 0.5136], ["O", 0.4071, 0.1999, 0.6099], ["Si", 0.0584, 0.374, 0.1672], ["Si", 0.8681, 0.3142, 0.1176], ["Si", 0.7891, 0.8107, 0.2077], ["O", 0.1782, 0.8072, 0.8372], ["Si", 0.6017, 0.7821, 0.657], ["Si", 0.1211, 0.0549, 0.4984], ["O", 0.4721, 0.0249, 0.0957], ["Si", 0.7017, 0.3386, 0.5111], ["O", 0.0269, 0.6299, 0.3619], ["Si", 0.9812, 0.5126, 0.8481], ["Si", 0.6213, 0.7359, 0.0181], ["Si", 0.2157, 0.2607, 0.0076], ["Si", 0.8892, 0.6331, 0.3849], ["O", 0.9085, 0.609, 0.9151], ["O", 0.9124, 0.1621, 0.8368], ["O", 0.8157, 0.2234, 0.025], ["O", 0.6371, 0.0243, 0.4318], ["Si", 0.9318, 0.661, 0.6503], ["Si", 0.2896, 0.7143, 0.1794], ["O", 0.4222, 0.2118, 0.2096], ["O", 0.8189, 0.1233, 0.3459], ["O", 0.7574, 0.3652, 0.182], ["O", 0.631, 0.0401, 0.6704], ["O", 0.3457, 0.5475, 0.8936], ["Si", 0.9993, 0.2687, 0.8404], ["O", 0.0915, 0.4355, 0.2865], ["O", 0.3569, 0.3575, 0.4656], ["O", 0.4246, 0.6788, 0.1977], ["O", 0.9, 0.8272, 0.1245], ["Si", 0.4598, 0.52, 0.9676], ["Si", 0.4547, 0.9499, 0.9812], ["O", 0.2438, 0.4128, 0.7332], ["O", 0.3717, 0.9961, 0.6548], ["O", 0.6833, 0.7456, 0.1431], ["O", 0.6255, 0.8511, 0.7764], ["O", 0.8805, 0.6467, 0.5231], ["O", 0.6113, 0.5309, 0.2332], ["O", 0.1382, 0.9576, 0.4016], ["Si", 0.9602, 0.8956, 0.0193], ["O", 0.4083, 0.487, 0.3089], ["O", 0.7272, 0.0446, 0.8821], ["O", 0.3006, 0.0373, 0.2731], ["O", 0.23, 0.6273, 0.7195], ["O", 0.2302, 0.1561, 0.0986], ["O", 0.3566, 0.9047, 0.446], ["Si", 0.4795, 0.2816, 0.9211], ["Si", 0.2125, 0.8453, 0.9661], ["O", 0.517, 0.2307, 0.7979], ["O", 0.684, 0.4675, 0.5645], ["O", 0.6635, 0.3589, 0.3787], ["O", 0.0433, 0.7439, 0.6587], ["O", 0.2582, 0.8212, 0.2604], ["O", 0.0391, 0.3006, 0.7128], ["O", 0.6302, 0.1257, 0.2218], ["Si", 0.5223, 0.1465, 0.1384], ["Si", 0.8353, 0.112, 0.9409], ["O", 0.7275, 0.7402, 0.9321], ["Si", 0.4748, 0.5472, 0.2078], ["O", 0.8268, 0.274, 0.5135], ["O", 0.0091, 0.1317, 0.4749], ["O", 0.5493, 0.2199, 0.0241], ["O", 0.9671, 0.5397, 0.7106], ["O", 0.9334, 0.3857, 0.8773], ["O", 0.2493, 0.1386, 0.4881], ["O", 0.1165, 0.5203, 0.883], ["O", 0.232, 0.1978, 0.7201], ["O", 0.235, 0.5487, 0.4321], ["Si", 0.2948, 0.1096, 0.6332], ["Si", 0.17, 0.3125, 0.6743], ["Si", 0.3626, 0.8786, 0.5824], ["Si", 0.7048, 0.0509, 0.3112], ["O", 0.1565, 0.3261, 0.5351], ["O", 0.9275, 0.834, 0.8996], ["Si", 0.2928, 0.1636, 0.2219], ["Si", 0.1721, 0.7517, 0.7096], ["O", 0.4266, 0.4815, 0.0962], ["Si", 0.3647, 0.4934, 0.4371], ["O", 0.5239, 0.4122, 0.9126], ["Si", 0.8472, 0.7254, 0.8699], ["O", 0.225, 0.2503, 0.3099], ["O", 0.9077, 0.0233, 0.0182], ["O", 0.4984, 0.4175, 0.6758], ["Si", 0.5617, 0.5225, 0.6079], ["Si", 0.6926, 0.9881, 0.5556], ["O", 0.6178, 0.2563, 0.5838], ["Si", 0.264, 0.9274, 0.346], ["O", 0.4729, 0.8045, 0.6124], ["O", 0.2475, 0.8118, 0.613], ["O", 0.5266, 0.8345, 0.0032], ["O", 0.0991, 0.8987, 0.0273], ["O", 0.6871, 0.848, 0.5659], ["O", 0.9787, 0.2572, 0.1895], ["O", 0.7413, 0.9335, 0.2491], ["Si", 0.2362, 0.5264, 0.8114], ["O", 0.8335, 0.718, 0.7317], ["O", 0.2606, 0.7418, 0.0467], ["O", 0.5079, 0.0129, 0.8701], ["Si", 0.6255, 0.9901, 0.8006], ["O", 0.3191, 0.9338, 0.9586], ["Si", 0.8702, 0.1464, 0.4737], ["Si", 0.5064, 0.2758, 0.666], ["O", 0.1097, 0.2386, 0.9206], ["O", 0.8181, 0.5213, 0.3393], ["O", 0.5522, 0.6207, 0.9859], ["Si", 0.7126, 0.448, 0.2833], ["O", 0.8322, 0.7408, 0.3192], ["O", 0.1605, 0.0258, 0.6246], ["O", 0.821, 0.0434, 0.5549], ["O", 0.1737, 0.366, 0.0895], ["Si", 0.1404, 0.5586, 0.3275]]}, "structure_after_r2scan": {"lattice_angstrom": [[11.311, -0.069, -0.42], [-0.069, 11.962, -0.163], [-0.42, -0.163, 11.788]], "sites_fractional": [["O", 0.3409, 0.284, 0.9512], ["O", 0.942, 0.4208, 0.0941], ["O", 0.6108, 0.6489, 0.6655], ["O", 0.1876, 0.6212, 0.2257], ["Si", 0.2459, 0.2714, 0.4408], ["O", 0.4801, 0.5445, 0.5052], ["O", 0.4086, 0.21, 0.619], ["Si", 0.059, 0.3717, 0.1692], ["Si", 0.8609, 0.3097, 0.1248], ["Si", 0.803, 0.8196, 0.2123], ["O", 0.164, 0.7793, 0.8411], ["Si", 0.6092, 0.7854, 0.6529], ["Si", 0.1225, 0.0535, 0.4874], ["O", 0.4635, 0.0272, 0.0821], ["Si", 0.7078, 0.3427, 0.522], ["O", 0.0298, 0.6225, 0.3833], ["Si", 0.9816, 0.5168, 0.8372], ["Si", 0.6275, 0.735, 0.0134], ["Si", 0.2153, 0.265, 0.0088], ["Si", 0.8879, 0.635, 0.3871], ["O", 0.9224, 0.6151, 0.9093], ["O", 0.9001, 0.174, 0.8353], ["O", 0.8098, 0.2207, 0.0268], ["O", 0.6327, 0.0196, 0.4348], ["Si", 0.9245, 0.6652, 0.646], ["Si", 0.2805, 0.7124, 0.1853], ["O", 0.4212, 0.2072, 0.2082], ["O", 0.814, 0.1237, 0.3573], ["O", 0.7517, 0.355, 0.1929], ["O", 0.6319, 0.0398, 0.6717], ["O", 0.3546, 0.5471, 0.8757], ["Si", 0.9913, 0.2775, 0.8304], ["O", 0.0952, 0.4374, 0.2877], ["O", 0.3583, 0.3537, 0.4641], ["O", 0.4165, 0.673, 0.2194], ["O", 0.9131, 0.8569, 0.1396], ["Si", 0.456, 0.5232, 0.9734], ["Si", 0.4588, 0.9461, 0.9708], ["O", 0.2432, 0.4054, 0.7239], ["O", 0.3881, 0.004, 0.6461], ["O", 0.7044, 0.7483, 0.1337], ["O", 0.63, 0.8541, 0.7747], ["O", 0.8622, 0.6525, 0.5195], ["O", 0.602, 0.5208, 0.2336], ["O", 0.1242, 0.9669, 0.3802], ["Si", 0.9642, 0.9059, 0.0254], ["O", 0.3971, 0.472, 0.3016], ["O", 0.7279, 0.0429, 0.8867], ["O", 0.2994, 0.0372, 0.27], ["O", 0.2236, 0.6179, 0.7038], ["O", 0.2231, 0.1574, 0.0916], ["O", 0.3361, 0.9009, 0.4481], ["Si", 0.4845, 0.2884, 0.9316], ["Si", 0.2115, 0.8277, 0.9655], ["O", 0.5247, 0.2465, 0.8082], ["O", 0.7013, 0.4682, 0.5808], ["O", 0.6641, 0.3651, 0.3895], ["O", 0.0415, 0.7439, 0.6447], ["O", 0.2505, 0.8276, 0.2494], ["O", 0.0301, 0.2971, 0.7034], ["O", 0.627, 0.1144, 0.2247], ["Si", 0.5185, 0.1432, 0.1364], ["Si", 0.8396, 0.1172, 0.9405], ["O", 0.717, 0.7086, 0.9173], ["Si", 0.4608, 0.5427, 0.2111], ["O", 0.8329, 0.2756, 0.5239], ["O", 0.0115, 0.1342, 0.4815], ["O", 0.5525, 0.2194, 0.0323], ["O", 0.9599, 0.5459, 0.7024], ["O", 0.9282, 0.3945, 0.8619], ["O", 0.252, 0.1381, 0.4834], ["O", 0.1232, 0.5158, 0.8709], ["O", 0.2251, 0.191, 0.71], ["O", 0.2458, 0.5495, 0.4353], ["Si", 0.3016, 0.1109, 0.629], ["Si", 0.1635, 0.3042, 0.6656], ["Si", 0.3617, 0.883, 0.5836], ["Si", 0.7006, 0.0444, 0.3192], ["O", 0.1522, 0.3189, 0.5271], ["O", 0.9056, 0.8371, 0.9158], ["Si", 0.2881, 0.1598, 0.2189], ["Si", 0.1727, 0.7432, 0.7082], ["O", 0.4019, 0.4928, 0.0915], ["Si", 0.3709, 0.4838, 0.432], ["O", 0.5319, 0.4166, 0.9393], ["Si", 0.8442, 0.7218, 0.8693], ["O", 0.2203, 0.243, 0.3059], ["O", 0.9286, 0.0354, 0.0116], ["O", 0.5103, 0.4273, 0.6839], ["Si", 0.5759, 0.5242, 0.6129], ["Si", 0.6944, 0.9896, 0.5606], ["O", 0.6227, 0.2658, 0.5939], ["Si", 0.2539, 0.9313, 0.3367], ["O", 0.4777, 0.8081, 0.5981], ["O", 0.2593, 0.816, 0.6397], ["O", 0.5474, 0.8441, 0.9967], ["O", 0.1065, 0.8928, 0.0255], ["O", 0.6969, 0.8531, 0.571], ["O", 0.9801, 0.258, 0.1955], ["O", 0.7413, 0.9288, 0.2627], ["Si", 0.2368, 0.5214, 0.795], ["O", 0.8349, 0.7234, 0.7313], ["O", 0.2586, 0.7293, 0.0496], ["O", 0.5033, 0.01, 0.862], ["Si", 0.6239, 0.9896, 0.798], ["O", 0.3224, 0.9087, 0.9458], ["Si", 0.8703, 0.1496, 0.4852], ["Si", 0.5138, 0.2877, 0.6762], ["O", 0.1081, 0.2498, 0.9122], ["O", 0.8165, 0.5245, 0.336], ["O", 0.539, 0.6298, 0.0051], ["Si", 0.7078, 0.4426, 0.2882], ["O", 0.849, 0.7432, 0.3162], ["O", 0.1728, 0.0156, 0.608], ["O", 0.8243, 0.0511, 0.565], ["O", 0.1738, 0.3641, 0.0948], ["Si", 0.1404, 0.5597, 0.3341]]}, "notes_on_the_results": {"known_limit": "Against 12 measured cases on GaN and SiC, ten of this method's conduction edges were within about 0.8 eV, as often high as low. MgO's was about 3 eV too low, and that of an oxide of Al and Ti 1.5 eV too high. So a change in the barrier for electrons between insulators was no better than predicting none. "}, "run_times": ["r²SCAN and HSE06 on the channel's crystal in our DFT code (8 atoms): 8 s on 16 vCPUs (Intel Xeon).", "melt, quench and vibrations of the glass with PET-MAD, 6 runs (117 atoms): 2,438 to 2,602 s each on 4 vCPUs (AMD EPYC).", "r²SCAN relaxation of the glass in our DFT code, 6 runs (117 atoms): 114 to 294 s each on 16 vCPUs (AMD EPYC, Intel Xeon).", "levels of the glass in our DFT code, once with HSE06 and twice with dielectric-dependent PBE0, 6 runs (117 atoms): 205 to 374 s each on 16 vCPUs (AMD EPYC, Intel Xeon).", "melt and quench of the insulator on the channel with PET-MAD, 10 runs (288 atoms): 740 to 2,058 s each on 16 vCPUs (AMD EPYC, Intel Xeon).", "r²SCAN relaxation of the stack in our DFT code, 10 runs (384 atoms): 130 to 495 s each on 16 vCPUs (AMD EPYC, Intel Xeon)."]}